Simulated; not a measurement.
{"formula": "Hf2TiNi2Pd2As4", "space_group": "Pm", "property": "relaxed structure and formation energy", "method": {"name": "r²SCAN", "program": "dft", "known_error": "On compounds other than oxides and halides in our tests, it missed measured formation enthalpies by 0.06 eV per atom and volumes by 1.6% on average. Its competing phases and elements may have used any of our builds. Put on one zero, their energies agreed within 0.13 meV per atom in nine of ten, but about one magnetic run in fifty ended in another state."}, "notes": ["A learned potential took the relaxation's first steps, and DFT finished it. No distortion of lower symmetry was looked for, except any that an order of spins or orbitals brings, so the crystal may be unstable against one.", "The values with spin–orbit coupling rest on a further run, with no atom moved. All the others leave it out.", "The hull is built from a list of measured and predicted phases of these elements, in the same method. Most of those were relaxed by a learned potential and then loosely by DFT, which in a few left the potential's cell as it was.", "In our tests the cohesive energies of 22 transition metals missed by 0.4 eV per atom on average, and a compound carries its elements' errors in proportion.", "The states at the Fermi level are averaged over about 0.1 eV.", "A label such as Hf1 counts that element's sites, in the structure's order.", "The formation energy is relative to hcp Hf, ω-Ti (lower in r²SCAN than its usual form), ferromagnetic fcc Ni, fcc Pd (ferromagnetic in r²SCAN, unlike the real metal; the moments lower that metal by about 10 meV per Pd atom) and black As (not its usual form).", "Our list of phases has no other structure of this formula, so none was compared."], "structure": {"cell": {"a": 6.422, "b": 3.801, "c": 7.469, "beta": 91.03}, "sites": [["Hf", "1a", 0, 0, 0], ["Hf", "1b", 0.4389, 0.5, 0.5053], ["Ti", "1a", 0.5085, 0, 0.8797], ["Ni", "1b", 0.3385, 0.5, 0.1335], ["Ni", "1b", 0.821, 0.5, 0.7511], ["Pd", "1a", 0.1209, 0, 0.6224], ["Pd", "1a", 0.606, 0, 0.2571], ["As", "1a", 0.205, 0, 0.3003], ["As", "1a", 0.7269, 0, 0.5843], ["As", "1b", 0.2272, 0.5, 0.8293], ["As", "1b", 0.7164, 0.5, 0.0569]], "relaxed_in": "r²SCAN", "before_relaxation": {"source": "a calculated one from the Open Quantum Materials Database", "space_group": "Pm", "cell": {"a": 6.417, "b": 3.831, "c": 7.529, "beta": 90.75}, "sites": [["Hf", "1a", 0, 0, 0], ["Hf", "1b", 0.438, 0.5, 0.5056], ["Ti", "1a", 0.5091, 0, 0.8782], ["Ni", "1b", 0.334, 0.5, 0.1355], ["Ni", "1b", 0.82, 0.5, 0.7497], ["Pd", "1a", 0.1203, 0, 0.6243], ["Pd", "1a", 0.6066, 0, 0.2571], ["As", "1a", 0.1998, 0, 0.3022], ["As", "1a", 0.7269, 0, 0.582], ["As", "1b", 0.2288, 0.5, 0.8299], ["As", "1b", 0.7149, 0.5, 0.0567]]}}, "values": {"formation_energy_eV_per_atom": -0.787, "energy_above_hull_meV_per_atom": 24, "cohesive_energy_eV_per_atom": 5.01, "band_gap_eV": 0.0, "states_at_fermi_level_per_eV_per_atom": 0.14, "unenhanced_sommerfeld_coefficient_mJ_per_K2_per_mol_of_atoms": 0.34, "density_g_per_cm3": 9.43, "volume_Å3_per_atom": 16.57, "magnetic_order": "none", "formation_energy_with_spin_orbit_eV_per_atom": -0.785, "band_gap_with_spin_orbit_eV": 0.0, "states_at_fermi_level_with_spin_orbit_per_eV_per_atom": 0.15, "dimensions_of_bonding": 3, "is_polar": true, "nearest_neighbours_Å": {"Ni–As": 2.35, "Pd–As": 2.48, "Hf–As": 2.58, "Ti–As": 2.64}, "neighbours": {"Hf1": "5 As (1 at 2.58, 2 at 2.67 and 2 at 2.73 Å), 4 Ni (2 at 2.88 and 2 at 3.04 Å), 2 Pd at 2.94 and 3.20 Å and 2 Ti at 3.27 and 3.40 Å [1 more As at 3.54 Å]", "Hf2": "5 As (2 at 2.71, 1 at 2.80 and 2 at 2.85 Å), 2 Ni at 2.84 and 3.04 Å, 4 Pd (2 at 2.88 and 2 at 2.94 Å) and 2 Ti at 3.40 Å [1 more As at 3.82 Å]", "Ti": "5 As (3 at 2.64 and 2 at 2.66 Å), 2 Pd at 2.88 and 3.12 Å, 4 Ni (2 at 2.91 and 2 at 2.94 Å) and 4 Hf (1 at 3.27 and 3 at 3.40 Å)", "Ni1 and Ni2": "4 As at 2.35 to 2.66 Å, 2 Pd at 2.71 to 2.88 Å, 3 Hf at 2.84 to 3.04 Å and 2 Ti at 2.91 to 2.94 Å [NiAs₄ tetrahedron, uneven bonds, angles 93 to 118°]", "Pd1": "4 As (1 at 2.48 and 3 at 2.54 Å), 2 Ni at 2.88 Å, 3 Hf at 2.94 Å and 1 Ti at 3.12 Å [PdAs₄ tetrahedron, angles 97 to 122°]", "Pd2": "4 As (2 at 2.53, 1 at 2.55 and 1 at 2.60 Å), 2 Ni at 2.71 Å, 3 Hf (2 at 2.88 and 1 at 3.20 Å) and 1 Ti at 2.88 Å [PdAs₄ tetrahedron, angles 98 to 119°]", "As1": "2 Ni at 2.44 Å, 2 Pd at 2.48 and 2.60 Å and 3 Hf (1 at 2.58 and 2 at 2.85 Å)", "As2": "2 Ni at 2.35 Å, 2 Pd at 2.54 and 2.55 Å, 1 Ti at 2.64 Å and 2 Hf at 2.71 Å", "As3": "2 Ni at 2.37 and 2.66 Å, 2 Pd at 2.54 Å, 2 Ti at 2.64 Å and 3 Hf (2 at 2.73 and 1 at 2.80 Å)", "As4": "2 Ni at 2.39 and 2.50 Å, 2 Pd at 2.53 Å, 2 Ti at 2.66 Å and 2 Hf at 2.67 Å"}, "shortest_distances_of_other_pairs_Å": {"Hf–Hf": 3.8, "Ti–Ti": 3.8, "Ni–Ni": 3.8, "Pd–Pd": 3.8}, "lowest_mixture_of_other_formulas": [{"formula": "Hf3Pd4As4", "space_group": "Pm", "share_of_atoms": 0.43, "formation_energy_eV_per_atom": -0.847, "structure_is_from": "OQMD"}, {"formula": "Ti3Ni4As4", "space_group": "Pm", "share_of_atoms": 0.333, "formation_energy_eV_per_atom": -0.76, "structure_is_from": "OQMD"}, {"formula": "Hf3Ni3As4", "space_group": "I-43d", "share_of_atoms": 0.199, "formation_energy_eV_per_atom": -0.851, "structure_is_from": "Alexandria"}, {"formula": "HfPd5As", "space_group": "P4/mmm", "share_of_atoms": 0.034, "formation_energy_eV_per_atom": -0.684, "structure_is_from": "Alexandria"}, {"formula": "NiPd2As2", "space_group": "Ibam", "share_of_atoms": 0.004, "formation_energy_eV_per_atom": -0.381, "structure_is_by_analogy": true}], "energy_above_that_mixture_meV_per_atom": 24}, "notes_on_the_results": {"notes": ["Through its 5 As, Hf1 shares edges with 2 Hf, 2 Ti, 4 Ni and 2 Pd, and corners with 4 Hf (Hf–As–Hf 133 to 136°), 4 Ti, 2 Ni and 6 Pd. Through its 5 As, Hf2 shares edges with 2 Hf, 2 Ti, 2 Ni and 4 Pd, and corners with 4 Hf (Hf–As–Hf 133 to 136°), 6 Ni and 2 Pd. Through its 5 As, Ti shares edges with 4 Hf, 2 Ti, 4 Ni and 2 Pd, and corners with 4 Hf, 2 Ni and 6 Pd. Through its 4 As, Ni1 shares edges with 3 Hf, 2 Ti and 2 Pd, and corners with 5 Hf, 4 Ni (Ni–As–Ni 103 to 121°) and 4 Pd. Through its 4 As, Ni2 shares edges with 3 Hf, 2 Ti and 2 Pd, and corners with 3 Hf, 2 Ti, 4 Ni (Ni–As–Ni 108 to 121°) and 4 Pd. Through its 4 As, Pd1 shares edges with 3 Hf, 1 Ti and 2 Ni, and corners with 5 Hf, 3 Ti, 4 Ni and 4 Pd (Pd–As–Pd 97 to 113°). Through its 4 As, Pd2 shares edges with 3 Hf, 1 Ti and 2 Ni, and corners with 3 Hf, 3 Ti, 4 Ni and 4 Pd (Pd–As–Pd 98 to 113°).", "No lower state came from starting with parallel or opposed spins.", "It has no gap, as the valence and conduction bands overlap, by at least 0.39 eV.", "With spin–orbit coupling it has no gap, as the valence and conduction bands overlap by at least 0.36 eV. Without it there is none, as they overlap by at least 0.39 eV. The two overlaps come from different k-points, so a change in them needn't all be the coupling's."]}, "run_times": {"relaxation_and_ground_state": ["The learned potential PET-OMat, first guess at the structure, which DFT may not use (11 atoms): 13 s on 4 vCPUs (AMD EPYC).", "r²SCAN single point, 4 runs (11 atoms): from 31 s (180 k-points, light settings) to 47 s (54 k-points, spin-polarised) on 4 vCPUs (Intel Xeon), summing to 2.4 min.", "r²SCAN single point, 8 runs: from 10 s (11 atoms, 192 k-points, spin-polarised, light settings) to 2.0 min (22 atoms, 96 k-points, spin-polarised, light settings) on 16 vCPUs, summing to 5.8 min.", "r²SCAN relaxation (11 atoms, 210 k-points, 6 steps): 37 s on 16 vCPUs (Intel Xeon).", "r²SCAN single point with band energies, 3 runs (11 atoms, 240 k-points): from 9 s (bands at 29 k-points) to 74 s (bands at 1,148 k-points) on 16 vCPUs, summing to 1.8 min.", "r²SCAN single point with density of states (11 atoms, 96 k-points, 768-point k-mesh for the density of states): 11 s on 16 vCPUs (AMD EPYC).", "r²SCAN+SOC single point with density of states (11 atoms, 96 k-points, 768-point k-mesh for the density of states): 47 s on 16 vCPUs (AMD EPYC).", "r²SCAN+SOC single point with band energies (11 atoms, 96 k-points, bands at 16 k-points): 57 s on 16 vCPUs (Intel Xeon).", "Together these used 2.9 vCPU-hours."]}}